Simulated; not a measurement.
{"formula": "Ba5(PO4)3F", "space_group": "P6_3/m", "property": "spin–orbit splittings at the band edges", "method": {"name": "r²SCAN with spin–orbit coupling", "program": "dft", "known_error": "In our tests on 11 semiconductors with no atom heavier than tellurium, r²SCAN's split-off energies were typically 5% under the measured ones (in Carrier and Wei, arXiv:cond-mat/0403409), while its gaps are usually too narrow, and its spin splittings have had only one test against measurement (Sakano et al., arXiv:1205.3005)."}, "notes": ["The bands, and so the gap, were made self-consistent with spin–orbit coupling, with no atom moved.", "The crystal has an inversion, which with time reversal keeps every level twofold, so no band's spins are split.", "The remaining notes are on the crystal's structure and ground state.", "The gap in r²SCAN is typically 20 to 30% too narrow, by our tests."], "structure": {"cell": {"a": 10.186, "c": 7.757}, "sites": [["Ba", "4f", "1/3", "2/3", 0.0001], ["Ba", "6h", 0.2597, 0.0193, 0.25], ["P", "6h", 0.0339, 0.6317, 0.25], ["O", "6h", 0.1194, 0.5417, 0.25], ["O", "6h", 0.4797, 0.3406, 0.25], ["O", "12i", 0.0812, 0.7339, 0.0881], ["F", "2a", 0, 0, 0.25]], "relaxed_in": "r²SCAN", "starting_structure": "a calculated one from the Materials Project"}, "values": {"r²SCAN_gap_without_the_coupling_eV": 5.87, "r²SCAN_gap_with_the_coupling_eV": 5.87, "valence_top_at": "M", "conduction_bottom_at": "Γ", "valence_spin_splitting_meV": 0, "valence_spin_splitting_coefficient_α_eV_Å": 0, "conduction_spin_splitting_meV": 0, "conduction_spin_splitting_coefficient_α_eV_Å": 0}, "ground_state": {"method": "r²SCAN", "program": "dft", "energy_above_hull_meV_per_atom": 0, "magnetic_order": "none"}, "notes_on_the_results": {"notes": ["Without the coupling, neither edge is a threefold level that lies clear of the other bands, so no split-off energy is given.", "The remaining notes are on the crystal's structure and ground state.", "The crystal's relaxation began in space group P6_3 with 42 atoms in the primitive cell, and ended within 0.03 Å of the higher symmetry of space group P6_3/m."]}, "run_times": {"this_property": ["r²SCAN+SOC single point with band energies (42 atoms, 3×3×3 k-mesh, with a search for the band edges over many further k-points): 53 s on 16 vCPUs (AMD EPYC)."]}}